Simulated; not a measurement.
{"formula": "LiAlP2S6", "space_group": "C2/c", "property": "Seebeck coefficient against doping and temperature", "of": {"carriers": "holes"}, "method": {"name": "Boltzmann equation at a constant relaxation time, on HSE06's bands with spin–orbit coupling, as our own script fitted them to its levels and r²SCAN's", "program": "The DFT code and BoltzTraP2 26.3.1", "known_error": "In our only tests with gaps over 1 eV in r²SCAN, on three oxides and TiCoSb, whose gaps reach 2.2 eV, it fell short of all 14 measured coefficients, typically by a third. Our checks add no k-points between the lines that a note describes, so a value can occasionally be off by several times what they show, above all where many bands cross near an edge, as in a supercell."}, "notes": ["Each mass is that of one parabolic band with as many holes and the same conductivity or Seebeck coefficient.", "The values without an axis are for grains of all orientations side by side. In so low a symmetry the axes are the conductivity's principal ones, which are found anew at each doping and temperature.", "While one sign of carrier conducts, the coefficient depends on how the relaxation time changes with energy, and not on its length. The second set of values has scattering in proportion to the density of states, which in doped crystals missed measurements by more, nearly always falling short, and sometimes had the wrong sign.", "Doping only moves the Fermi level in the static crystal's bands, which is crude at 10²¹ per cm³. Phonon drag and polarons are left out, and whether the crystal can be so doped or so heated isn't calculated.", "The remaining notes are on the crystal's structure and ground state.", "A real form can lie above another if it is made at high pressure or temperature. DFT can also misrank two forms, as r²SCAN puts rutile above anatase, and hcp Co above bcc.", "The gap in r²SCAN+rVV10 is typically 20 to 30% too narrow, by our tests."], "caution": "Some of these results are doubtful; see the notes after them.", "values": {"net_doping_per_cm3": [1e+18, 1e+19, 1e+20, 1e+21], "seebeck_coefficient_microvolt_per_K": {"300 K": [651, 453, 258, 83], "600 K": [726, 527, 330, 141], "900 K": [768, 569, 371, 178]}, "seebeck_coefficient_with_scattering_by_density_of_states_microvolt_per_K": {"300 K": [606, 408, 217, 60], "600 K": [688, 490, 294, 108], "900 K": [731, 533, 335, 143]}, "seebeck_coefficient_by_axis_microvolt_per_K": {"best conducting": {"300 K": [665, 467, 272, 94], "600 K": [736, 537, 339, 146], "900 K": [768, 570, 372, 174]}, "second": {"300 K": [640, 442, 244, 53], "600 K": [703, 505, 307, 119], "900 K": [752, 553, 356, 168]}, "third": {"300 K": [600, 402, 207, 62], "600 K": [715, 517, 323, 172], "900 K": [808, 610, 415, 242]}}, "conductivity_over_relaxation_time_1e18_per_ohm_m_s": {"300 K": [0.013, 0.13, 1.3, 11], "600 K": [0.011, 0.11, 1.1, 9.4], "900 K": [0.009, 0.09, 0.89, 8.1]}, "conductivity_over_relaxation_time_by_axis_1e18_per_ohm_m_s": {"best conducting": {"300 K": [0.024, 0.24, 2.4, 23], "600 K": [0.022, 0.22, 2.1, 20], "900 K": [0.018, 0.18, 1.8, 17]}, "second": {"300 K": [0.012, 0.12, 1.1, 7.7], "600 K": [0.0083, 0.083, 0.81, 6.2], "900 K": [0.0063, 0.063, 0.62, 5.2]}, "third": {"300 K": [0.0039, 0.039, 0.35, 1.7], "600 K": [0.0024, 0.024, 0.23, 1.8], "900 K": [0.0021, 0.021, 0.21, 2.0]}}, "fermi_level_below_the_valence_band_top_eV": {"300 K": [-0.13, -0.07, -0.01, 0.09], "600 K": [-0.32, -0.2, -0.08, 0.07], "900 K": [-0.53, -0.35, -0.17, 0.03]}, "conductivity_mass_in_electron_masses": {"300 K": [2.2, 2.2, 2.2, 2.6], "600 K": [2.6, 2.6, 2.7, 3.0], "900 K": [3.1, 3.1, 3.2, 3.5]}, "seebeck_mass_in_electron_masses": {"300 K": [3.4, 3.4, 3.4, 2.9], "600 K": [3.0, 3.0, 3.0, 2.8], "900 K": [2.8, 2.8, 2.8, 2.6]}, "highest_power_factor_over_relaxation_time_1e10_W_per_m_K2_s": {"300 K": 11, "600 K": 19, "900 K": 26}, "doping_at_that_power_factor_per_cm3": {"300 K": 3e+20, "600 K": 7e+20, "900 K": 1e+21}, "seebeck_coefficient_at_that_power_factor_microvolt_per_K": {"300 K": 168, "600 K": 174, "900 K": 178}, "gap_of_these_bands_eV": 3.68}, "structure": {"cell": {"a": 6.762, "b": 10.319, "c": 11.771, "beta": 94.5}, "sites": [["Li", "4e", 0, 0.1514, 0.25], ["Al", "4e", 0, 0.5162, 0.25], ["P", "8f", 0.1501, 0.1625, 0.7194], ["S", "8f", 0.1509, 0.3304, 0.6283], ["S", "8f", 0.1562, 0.3456, 0.14], ["S", "8f", 0.1946, 0.0036, 0.624]], "relaxed_in": "r²SCAN+rVV10", "starting_structure": "a calculated one from the Materials Project"}, "ground_state": {"method": "r²SCAN+rVV10", "program": "dft", "energy_above_hull_meV_per_atom": 7, "magnetic_order": "none"}, "notes_on_the_results": {"notes": ["The bands are r²SCAN's, corrected by a fit to HSE06's own levels at 36 k-points. Near the edges the fit misses a point that is left out of it by about 3 meV, on average.", "The bands have a gap of 3.68 eV, against a gap of 3.06 eV in r²SCAN with spin–orbit coupling.", "Within 0.3 eV of their top, the valence bands have maxima at the zone-boundary point k = (0.5, 0.5, 0) (2 valleys), at a point near k = (0.44, 0, 0.31) (2 valleys, 0.13 eV lower), at the zone-boundary point k = (0, 0, 0.5) (one valley, 0.26 eV lower) and at a point near k = (0, 0.17, 0) (2 valleys, 0.28 eV lower). Here k is in the reciprocal axes of the conventional cell. Valleys with a barrier of under 15 meV between them count as one. Where two bands cross, the interpolation can make the crossing look like a valley.", "The sums count the calculated bands' states within 1.2 eV of the band edges, with BoltzTraP2's limit on the Fermi function's argument (fd._FD_XMAX) set to 60. For the second set, our script finds the mean squared velocity at each energy in bins of 0.005 meV, on up to eight randomly shifted k-meshes.", "BoltzTraP2 interpolated the bands from 596 k-points that symmetry leaves distinct, and misses further points near the edges by about 1 meV. The crystal's lattice planes lie up to 11.7 Å apart, so each k-point near a band edge was put on a line of 12 across the zone, at right angles to those planes. As a check, the sums were repeated with lines of half as many, and with a Fourier series that is smoother from one line to the next, each time with other random shifts. That changes the given tables of Seebeck coefficients and conductivities by 5% or less, with a coefficient's size taken as at least 86 μV/K and at most 500.", "The highest power factor is sought among the dopings of 10¹⁷ to 10²¹ per cm³ that give the coefficient the carriers' own sign, and leave the Fermi level within 0.5 eV of the gap. At 900 K it is still rising at one of those limits.", "The remaining notes are on the crystal's structure and ground state.", "The crystal lies 7 meV per atom above another structure of this formula, one from our own calculations in space group C2."]}, "run_times": {"this_property": ["r²SCAN single point (20 atoms, 24 k-points): 6 s on 4 vCPUs (AMD EPYC).", "r²SCAN single point (20 atoms, 108 k-points): 8 s on 16 vCPUs (AMD EPYC).", "r²SCAN single point with band energies, 3 runs (20 atoms, 24 k-points): from 7 s (bands at 51 k-points) to 13 s (bands at 82 k-points) on 16 vCPUs (AMD EPYC), summing to 27 s.", "r²SCAN+SOC single point with band energies, 7 runs (20 atoms, 24 k-points): from 10 s (bands at 6 k-points) to 72 s (bands at 107 k-points) on 16 vCPUs (AMD EPYC), summing to 4.7 min.", "Gaussian-process model of a hybrid's correction to the bands, 3 runs: 3 to 5 s each on 4 vCPUs, summing to 13 s.", "HSE06+SOC single point with band energies, 2 runs (20 atoms, 12 k-points, light settings): 2.1 min (bands at 12 k-points) and 2.8 min (bands at 18 k-points) on 16 vCPUs (AMD EPYC).", "r²SCAN+SOC single point with band energies, 2 runs (20 atoms, 24 k-points, bands at 104 k-points): 2.4 to 3.3 min each on 16 vCPUs (Intel Xeon).", "BoltzTraP2, band interpolation and Boltzmann transport, 3 runs (20 atoms, 18 bands): from 25 s (596 irreducible k-points) to 36 s (422 irreducible k-points) on 4 vCPUs (AMD EPYC), summing to 90 s.", "BoltzTraP2, band interpolation and search for valleys (20 atoms, 18 bands, 394 irreducible k-points): 3 s on 4 vCPUs (AMD EPYC).", "Together these used 4.4 vCPU-hours."]}}